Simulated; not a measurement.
{"formula": "MgF2", "space_group": "P4_2/mnm", "property": "spin–orbit splittings at the band edges", "method": {"name": "r²SCAN with spin–orbit coupling", "program": "dft", "known_error": "In our tests on 11 semiconductors with no atom heavier than tellurium, r²SCAN's split-off energies were typically 5% under the measured ones (in Carrier and Wei, arXiv:cond-mat/0403409), while its gaps are usually too narrow, and its spin splittings have had only one test against measurement (Sakano et al., arXiv:1205.3005)."}, "notes": ["The bands, and so the gap, were made self-consistent with spin–orbit coupling, with no atom moved.", "The crystal has an inversion, which with time reversal keeps every level twofold, so no band's spins are split.", "The remaining notes are on the crystal's structure and ground state.", "The gap of a halide in r²SCAN is typically 25 to 35% too narrow, by our tests."], "values": {"r²SCAN_gap_without_the_coupling_eV": 8.07, "r²SCAN_gap_with_the_coupling_eV": 8.07, "valence_top_at": "Γ", "conduction_bottom_at": "Γ", "valence_spin_splitting_meV": 0, "valence_spin_splitting_coefficient_α_eV_Å": 0, "conduction_spin_splitting_meV": 0, "conduction_spin_splitting_coefficient_α_eV_Å": 0}, "measured": ["The measured band gap is 12.4 eV, at an unstated temperature, by reflectance, taken here to be of the form with space group P4_2/mnm (quoted by Isidorsson et al., arXiv:cond-mat/0305418, 2003).", "A measured gap includes the effects of vibrations and of spin–orbit coupling, which usually narrow it, and an optical one is lower again by the exciton's binding. Where the gap is indirect, a value that isn't said to be direct or indirect may be the lowest direct gap.", "Measured: band gap 12.4 eV (reflectance)."], "structure": {"cell": {"a": 4.622, "c": 3.046}, "sites": [["Mg", "2a", 0, 0, 0], ["F", "4f", 0.303, 0.303, 0]], "relaxed_in": "r²SCAN", "starting_structure": "a calculated one from the Materials Project"}, "ground_state": {"method": "r²SCAN", "program": "dft", "energy_above_hull_meV_per_atom": 0, "magnetic_order": "none"}, "notes_on_the_results": {"notes": ["Without the coupling, neither edge is a threefold level that lies clear of the other bands, so no split-off energy is given.", "The remaining notes are on the crystal's structure and ground state.", "The crystal's relaxation began in space group Pnnm with 6 atoms in the primitive cell, and ended within 0.03 Å of the higher symmetry of space group P4_2/mnm."]}, "run_times": {"this_property": ["r²SCAN+SOC single point with band energies (6 atoms, 128 k-points, with a search for the band edges over many further k-points): 3 s on 16 vCPUs (AMD EPYC)."]}}